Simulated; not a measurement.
{"formula": "Rb3Al2(PO4)3", "space_group": "Cmc2_1", "property": "lattice thermal conductivity", "of": {"temperature_K": 300}, "method": {"name": "the phonons' Boltzmann equation with three-phonon, four-phonon and isotope scattering, and wave-like tunnelling between branches, on forces from r²SCAN", "program": "The DFT code, phono3py 4.13 and FourPhonon 1.3, with our own scripts for the force constants", "known_error": "In our tests near 300 K, some in PBEsol, crystals that were too anharmonic for this method or had imaginary modes came out at 0.3 to 4 times the measured value."}, "notes": ["An element's sites are numbered in the order in which the structure lists them.", "Wavevectors q are in the reciprocal axes of the conventional cell.", "The remaining notes are on the crystal's structure and ground state.", "A real form can lie above another if it is made at high pressure or temperature. DFT can also misrank two forms, as r²SCAN puts rutile above anatase, and hcp Co above bcc.", "The gap in r²SCAN is typically 20 to 30% too narrow, by our tests."], "caution": "Some of these results are doubtful; see the notes after them.", "values": {"conductivity_W_per_m_K": null}, "structure": {"cell": {"a": 17.154, "b": 8.56, "c": 8.904}, "sites": [["Rb", "4a", 0, 0.1457, 0], ["Rb", "8b", 0.1137, 0.4482, 0.307], ["Al", "8b", 0.1675, 0.1565, 0.6539], ["P", "4a", 0, 0.2704, 0.5912], ["P", "8b", 0.2053, 0.1687, 0.9912], ["O", "4a", 0, 0.1938, 0.4387], ["O", "4a", 0, 0.4468, 0.5887], ["O", "8b", 0.0713, 0.2108, 0.6893], ["O", "8b", 0.1541, 0.3068, 0.0186], ["O", "8b", 0.1688, 0.0195, 0.059], ["O", "8b", 0.2111, 0.3115, 0.5561], ["O", "8b", 0.2181, 0.1332, 0.8221]], "relaxed_in": "r²SCAN", "starting_structure": "a measured one from the Crystallography Open Database"}, "ground_state": {"method": "r²SCAN", "program": "dft", "energy_above_hull_meV_per_atom": 6, "magnetic_order": "none"}, "notes_on_the_results": {"notes": ["The conductivity isn't settled, since at 300 K the calculated widths of its phonons are on average 33.0% of their frequencies, counting none as over 100%, and we trust this perturbation theory only up to 8%. Without four-phonon scattering, whose calculated rates are unsure once they are so high, the mean width would be 15.0%. The fitted force constants give no imaginary phonon.", "The solution itself came to 0.90 W/(m K), as a mean over directions. That and the figures below may be far off, and count as no values. In our tests, crystals that were too anharmonic mostly came out at 0.4 to 0.9 times their measured conductivities, but CuI at 4 times. The force constants were fitted to the forces in 70 randomly displaced supercells, with Born charges found by perturbation theory with r²SCAN.", "By direction, the solution came to 0.82 W/(m K) along a, 0.84 along b and 1.05 along c.", "The heat capacity is 1.71 MJ/(m³ K). In displacements as large as classical thermal motion's, the cubic forces are 14% of the harmonic ones. The strongest bonds set that figure, which says little of a loosely held atom. Over all the modes, most of which carry little heat, the phonons' widths are on average 33.0% of their frequencies, and would be 15.0% without four-phonon scattering. Four-phonon collisions make 31% of the scattering of those that carry the heat.", "Half of the heat is carried by phonons below 288 cm⁻¹, and nine tenths below 621, in a spectrum that reaches 1231 and whose widest gap runs from 749 to 939. Half is carried by free paths of over 0.56 nm, in modes that hold 4.2% of the heat capacity. Half is carried by phonons that are faster than 1.8 km/s, and half by those that live longer than 0.29 ps. These medians follow whichever modes still carry the heat, so more scattering can raise them.", "By frequency, in steps of 100 cm⁻¹ from zero, the shares of the heat are 25, 6, 26, 19, 4, 6, 9 and 1%, with 4% above 800. By branch, counted from the lowest at each wavevector, the first 6 carry 4, 10, 2, 2, 1 and 1%, and the other 114 together 81%.", "These are the 8 modes with the largest shares of the heat on this mesh of 150 wavevectors, each with its number of equivalent wavevectors, its frequency, speed and lifetime, and their joint share: branch 2 at q = (0, 0, 1/5), ×2, 19 cm⁻¹, 2.5 km/s, 6.6 ps, 6.5%; branch 53 at q = (2/3, 2/5, 1/5), ×8, 296 cm⁻¹, 3.4 km/s, 0.43 ps, 1.6%; branch 53 at q = (2/3, 1/5, 1/5), ×8, 288 cm⁻¹, 3.8 km/s, 0.27 ps, 1.2%; branch 52 at q = (1/3, 2/5, 1/5), ×8, 263 cm⁻¹, 2.9 km/s, 0.38 ps, 1.0%; branch 53 at q = (1/3, 2/5, 1/5), ×8, 304 cm⁻¹, 2.8 km/s, 0.39 ps, 0.9%; branch 54 at q = (1/3, 1/5, 1/5), ×8, 309 cm⁻¹, 2.9 km/s, 0.33 ps, 0.9%; branch 4 at q = (1/3, 0, 0), ×2, 37 cm⁻¹, 4.9 km/s, 0.26 ps, 0.8%; branch 53 at q = (0, 2/5, 2/5), ×4, 297 cm⁻¹, 3.1 km/s, 0.54 ps, 0.8%. The modes nearest Γ also stand for the longer waves that the mesh misses, so their shares, and those of the lowest frequencies, depend on the mesh. The four-phonon rates are sampled at random, so the lifetime and share of a mode that is scattered mostly that way can be far off.", "It would be 16% higher without four-phonon scattering, the same with one isotope of each element, and 1% lower by relaxation times, which treat every collision as resisting the flow. Tunnelling between modes gives 88% of it, or 0.80 W/(m K), which is left out of the shares of the heat above. In grains of 100 nm, whose walls scatter every phonon, it is 0.90 W/(m K), or 100% as much. That includes 0.80 W/(m K) of tunnelling, which was calculated again with the walls' scattering added to the modes' widths. Of the heat in those grains, tunnelling aside, half is carried below 288 cm⁻¹ and nine tenths below 622, and the lowest three branches carry 14%. With tunnelling, the conductivity within such a grain is 0.82 W/(m K) along a, 0.84 along b and 1.05 along c. Tunnelling isn't calculated again for the mean values without four-phonon scattering and with one isotope of each element, but is held at 0.80 W/(m K).", "By the fitted force constants, the lowest optical mode at Γ is 12 cm⁻¹, with 94% of its kinetic energy on O (39% on O7 and 31% on O5); and the lowest mode of the waves that double the cell, at the zone-boundary point q = (1, 0, 0), is 1 cm⁻¹, with 92% of its kinetic energy on O (40% on O7 and 26% on O5). Under 40 cm⁻¹ the fit can be off by tens of cm⁻¹, and can hide a weak instability. A mode can be low because its atoms are heavy, so these shares needn't show which atom is held most loosely.", "At 300 K its phonons are strongly damped. Heat then also shifts their frequencies, which is left out, and can change the value by a third or more. The widths and the four-phonon share may be too high, and the conductivity too low, since the crystal has stiff bonds, with phonons up to 1231 cm⁻¹, and where such bonds swing, as in a molecular ion, this method can overstate four-phonon scattering.", "In its harmonic spectrum, by frozen waves, a mode at Γ or on the zone's boundary is too soft, beside the calculation's noise, to be sure of its frequency or that it's real.", "The remaining notes are on the crystal's structure and ground state.", "The crystal lies 6 meV per atom above another structure of this formula, one built by analogy with a form of Tl₃Al₂P₃O₁₂, in space group Pnma."]}, "run_times": {"this_property": ["Drawing of randomly displaced supercells: 4 s on 4 vCPUs (AMD EPYC).", "r²SCAN single point, 74 runs: from 6 s (120 atoms, 2 k-points) to 89 s (200 atoms, 4 k-points) on 16 vCPUs, summing to 24 min.", "r²SCAN DFPT permittivity and Born charges with their ground state (40 atoms, 3×3×3 k-mesh, further k-points of its own for the field's response): 36 s on 16 vCPUs (AMD EPYC).", "phono3py and FourPhonon, phonon Boltzmann transport with three-phonon scattering and randomly sampled four-phonon processes, after a fit of force constants to given forces (40 atoms, 150 three-phonon q-points): 18 min on 16 vCPUs (AMD EPYC).", "Together these used 11 vCPU-hours."]}}